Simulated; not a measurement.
{"formula": "Mo3Al", "space_group": "Pm-3n", "property": "electric field gradients and quadrupole couplings", "method": {"name": "r²SCAN", "program": "dft", "known_error": "In our tests on 74 crystals, 83 quadrupole couplings of various elements lay typically 10% from the measured ones, and within 25% four times in five, though small ones can be far off."}, "notes": ["The gradients are for atoms at rest. Vzz is the tensor's principal value of largest size. A coupling is the size of eQVzz/h, for the isotope's tabulated quadrupole moment Q (Stone, IAEA, INDC(NDS)-0833, 2021)."], "structure": {"cell": {"a": 4.946}, "sites": [["Mo", "6c", 0.25, 0, 0.5], ["Al", "2a", 0, 0, 0]], "relaxed_in": "r²SCAN", "starting_structure": "a calculated one from the Materials Project"}, "values": {"sites": {"Mo": {"Vzz_1e21_V_per_m2": 11.2, "asymmetry": 0.0, "Vzz_axis": "along ⟨100⟩ (towards a neighbouring Mo)", "isotope": "95Mo", "quadrupole_coupling_size_MHz": 5.96, "highest_NQR_line_MHz": 1.79}, "Al": {"Vzz_1e21_V_per_m2": 0.0}}}, "ground_state": {"method": "r²SCAN", "program": "dft", "energy_above_hull_meV_per_atom": 0, "magnetic_order": "none"}, "notes_on_the_results": {"notes": ["By Löwdin's projections, Mo's d orbitals hold 5.34 electrons, and dxy + dx²−y² − (dxz + dyz)/2 − dz² is +0.05, with z along the axis of Vzz. These counts move charge from anions to cations, so they compare only between sites with like neighbours, and to about 0.03 electron. A positive imbalance makes Vzz more positive, but uneven p orbitals, which aren't counted, often outweigh it."]}, "run_times": {"this_property": ["r²SCAN single point with electric field gradients, 2 runs (8 atoms): 4 s (1,458 k-points) and 8 s (3,456 k-points) on 4 vCPUs (AMD EPYC).", "r²SCAN single point (8 atoms, 686 k-points): 9 s on 4 vCPUs (Intel Xeon).", "Together these used 84 vCPU-seconds."]}}